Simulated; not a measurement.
{"formula": "ZrPt2Cu", "space_group": "P4/mmm", "property": "orbital make-up of the electronic states", "method": {"name": "r²SCAN, with Löwdin's projections of the states", "program": "our DFT code", "known_error": "In our tests on 61 crystals, our DFT code and VASP agreed within 0.05 eV on a centre and 1 point on a share nine times in ten, but another choice of orbitals often changes a share by 10 to 60% of itself, and typically moves a centre by 0.1 eV, or by 0.3 for an early metal's d and 0.7 for a metal's p."}, "notes": ["Our DFT code projects the states on free atoms' orbitals, made orthogonal by Löwdin's method, and our own script averages over energy, so counts and shares are approximate.", "A shell's centre is the mean energy of the middle 80% of its filled states, over all its element's atoms, and its marks are the means around their 10% and 90% points. Its count includes its share of the bonds, so a formally empty shell has one too.", "Energies are from the Fermi level, and states are counted down to −12 eV, or −17 for Zr 4d. A shell may have gaps between its marks, so its centre is a mean and needn't be a level. Weight in a distant band can pull a mark far out, and the centre too.", "Densities of states are of both spins, and are converged to about 5%, except beside narrow peaks and in dips. Those at the Fermi level are averaged over about 0.1 eV, so beside a steep edge they take in its tail.", "These states are calculated without spin–orbit coupling, which would split Pt 5d."], "caution": "Some of these results are doubtful; see the notes after them.", "values": {"filled_shells": {"Zr 4d": {"electrons_per_atom": 2.9, "centre_eV": -3.6, "lower_mark_eV": -5.9, "upper_mark_eV": -1.0}, "Pt 5d": {"electrons_per_atom": 9.0, "centre_eV": -3.81, "lower_mark_eV": -5.6, "upper_mark_eV": -1.8}, "Cu 3d": {"electrons_per_atom": 9.7, "centre_eV": -2.78, "lower_mark_eV": -4.6, "upper_mark_eV": -1.8}}, "states_at_the_fermi_level_per_eV_per_atom": 0.25, "mean_states_per_eV_per_atom_in_ranges_from_the_fermi_level": {"−1.5 to 0 eV": 0.41, "−0.3 to 0 eV": 0.26, "0 to 0.3 eV": 0.26, "0 to 1.5 eV": 0.59}, "shares_at_the_fermi_level_percent": {"Zr 4d": 35, "Pt 5d": 23, "Cu 3d": 3, "the rest": 40}, "states_at_the_fermi_level_per_eV_per_atom_of_its_element": {"Zr 4d": 0.35, "Pt 5d": 0.11, "Cu 3d": 0.031}}, "structure": {"cell": {"a": 3.389, "c": 5.589}, "sites": [["Zr", "1a", 0, 0, 0], ["Pt", "2h", 0.5, 0.5, 0.2629], ["Cu", "1b", 0, 0, 0.5]], "relaxed_in": "r²SCAN", "starting_structure": "a calculated one from the Alexandria database"}, "ground_state": {"method": "r²SCAN", "program": "our DFT code", "energy_above_hull_meV_per_atom": 58, "magnetic_order": "none"}, "notes_on_the_results": {"notes": ["Within 1.5 eV of the Fermi level the density of states, per eV and atom and averaged over about 0.1 eV, is highest (1.06) at +1.30 eV. Within 1.5 eV of the Fermi level it is lowest (0.22) at −0.55 eV.", "The rest of the states lies in shells that aren't named, such as most elements' outer s, or in no orbital, as between the atoms. At the Fermi level it is so large that the named shells are a poor description. Most metals' empty p shells aren't projected on, so their neighbours' counts and shares take in part of that weight.", "The remaining notes are on the crystal's structure and ground state.", "The crystal lies 58 meV per atom above another structure of this formula, one from Alexandria in space group Pmmn."]}, "run_times": {"this_property": ["Our DFT code, r²SCAN single point with density of states (4 atoms, 847 k-points, 4,332-point k-mesh for the density of states): 32 s on 4 vCPUs (Intel Xeon)."]}}